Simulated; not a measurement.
{"title": "H₂O breaking the last Si–O back bond of (*O)SiF₃, on amorphous SiO₂ with 1.4 free OH per nm² (after 2 HF), at site 1", "sort": "cleavage of the last back bond", "process": "chemical etching, by neutral molecules or atoms in a vacuum, with no ions, light or solvent", "equation": "(*O)SiF₃ + H₂O(g) → *OH + SiF₃(OH)(g)", "notation": "A star marks an atom that is bound to the rest of the solid, a dot a dangling bond, and (g) one molecule or atom in the gas.", "surface": "amorphous SiO₂ with 1.4 free OH per nm². On the reacting Si atom, F took the place of OH. The surface had already been through (*O)₃SiF + HF(g) → (*O)₂SiF₂ + *OH. Then came (*O)₂SiF₂ + HF(g) → (*O)SiF₃ + *OH. Each earlier step gave the lowest such product that a search found, whatever its barrier. The values are those of this slab's site 1 alone, and a glass's other sites can differ widely, even with the same formula.", "molecules": ["H₂O, water"], "series": [{"series": "A molecule breaks one of a surface atom's bonds (the proton's relay: none; the surface: amorphous SiO₂ with 1.4 free OH per nm²; the site: 1; the bond: to *O (a back bond); the atom's end groups: F₃; the atom's bonds to the solid: 1; the earlier steps: 2 × HF)", "what_changes": "the etchant", "here": "H₂O"}, {"series": "A molecule breaks one of a surface atom's bonds (the etchant: H₂O; the proton's relay: none; the atom's end groups: F₃; the atom's bonds to the solid: 1; the earlier steps: 2 × HF; the kind of bond: one to the solid)", "what_changes": "the surface and its site", "here": "amorphous SiO₂ with 1.4 free OH per nm²; site 1; (*O)SiF₃; bond to *O (a back bond)"}, {"series": "A molecule breaks one of a surface atom's bonds (the etchant: H₂O; the proton's relay: none; the surface: amorphous SiO₂ with 1.4 free OH per nm²; the site: 1; the atom's end groups at first: F; the kind of bond: one to the solid; the earlier steps' gas: HF)", "what_changes": "the number of earlier steps on that atom", "here": "2, (*O)SiF₃, bond to *O (a back bond)"}], "method": {"slab": "The slab was cut from a glass that the learned potential PET-MAD-S 1.6 quenched from the melt, and that r²SCAN+rVV10 relaxed to zero stress. Its lower part is held, and the cut bonds there are capped with H or OH. That potential chose which silanols to condense, and annealed the top, and r²SCAN+rVV10 then chose among several forms. For this record DFT relaxed all but the 34 held atoms of the slab's 98 (Si₂₉H₉O₅₇F₃), in a periodic cell of 12.05 by 12.04 Å at 91° (1.45 nm²) that is 25 Å high. The cell's sides and the held atoms' places were set beforehand, with our DFT code, another plane-wave PAW code.", "dft": "Plane-wave PAW DFT in VASP 6.6.1, with a cutoff of 500 eV, the Γ point alone, Gaussian smearing of 0.01 eV and a dipole correction. Each gas is one molecule in a box, at the same cutoff. The PAW datasets are VASP's F_GW_new, H_GW, O_GW_new and Si, whose projectors are applied in real space on slabs. Structures were converged on r²SCAN+rVV10's own forces, to 0.03 eV/Å unless a doubt says otherwise, by our optimiser, in which a learned potential only chooses the next point. Each energy is then a single point from a fresh start, with its total moment held at a whole number. Where a closed shell on a slab had orbitals that polarise easily, or a narrow gap, a start with opposed moments was tried too, and a triplet if that won, if the gap was narrow or, in r²SCAN+rVV10, if one atom had filled and empty levels close together. A molecule with a small gap was tried at other total moments. Other methods began from r²SCAN+rVV10's moments, and on a slab kept an open shell's total. The lowest state is given, and that search can miss a lower one. The values in HSE06-D3(BJ), rev-vdW-DF2 and RPBE are such single points on r²SCAN+rVV10's structures, and not those methods' own minima or saddles. RPBE has no dispersion term, so can put a state that dispersion binds, as it does a large adsorbed molecule, far too high. The values on a finer k-mesh are single points on the same structures. Short launches in RPBE start each run, seed its spins, and print the charges of r²SCAN+rVV10's orbitals, which they then hold still. Their energies and forces, of which VASP can warn, aren't used. HSE06's exact exchange is on VASP's coarser grid (PRECFOCK = Fast), which by an estimate puts about 1% of such cases off by 0.02 to 0.05 eV, or over 10% of a small value.", "search": "Paths were searched with the potential PET-MAD (PET-MAD-S 1.6, learned from r²SCAN without spin), with D3(BJ) added. From 1 choice of reacting atoms it relaxed 230 poses with the bonds half made, tried to climb from 27 of them to saddles, and drove the bonds from 16 other starts, and found 43 paths, repeats included. 6 of the lowest paths were then tried in DFT. The record gives one that runs downhill from the gas if there is one, and otherwise the lowest, preferring those without side reactions. Each saddle has a negative curvature in DFT, and was followed down on both sides. A lower path, or another reaction altogether, may exist. Any barrier between the gas and the path's start wasn't searched for in DFT. Beside those counts, a second search from 40 new starts, with another learned potential, offered DFT one further path. The lowest product was also sought by a second search, from new starts. Adsorbed forms were then sought again, by 268 relaxations on PET-MAD, this time also keeping those in which a proton passes to a base. DFT relaxed none of the new forms. That further search for adsorbed forms also began on O atoms within 5.8 Å of the reacting atom, as it did in only a few like steps.", "clusters": "A value “on a cluster” is the slab's in HSE06-D3(BJ), plus the named method's less HSE06-D3(BJ)'s on H5F3O2Si2, which is cut from each structure around the reacting atoms, with H on its 3 cut bonds. A gas is its own cluster. Those runs are PySCF's, all-electron and scalar-relativistic (X2C), with density fitting and no counterpoise correction. The functionals are in x2c-TZVPPall with added diffuse functions, and the VV10 and rVV10 terms are evaluated on densities that were converged without them. CCSD(T) is on restricted Hartree–Fock orbitals in x2c-TZVPPall, with a frozen core, and without the empty natural orbitals that MP2 and HSE06 hardly fill. MP2 adds those orbitals and the step to x2c-QZVPPall with diffuse functions, without extrapolating. Whatever the cluster leaves out, such as most of a molecule's binding by dispersion, stays the hybrid's. As a test of the cut, the change from r²SCAN+rVV10 to HSE06-D3(BJ) in the barrier differs by 0.01 eV between cluster and slab, or 1% of that value. In six steps of deposition, ωB97M-V's values on a cluster lay a mean 0.07 eV (6%) from its values on the whole slab in our DFT code, mostly binding more, and 0.19 eV (25%) for one adsorption.", "zero_point_terms": "They are harmonic, from the vibrations of 9 atoms at and around the reacting bonds, with all the others held. DFT's are from central differences of 0.03 Å, which soften the turning of an X–H, so that a free H₂'s or HF's reads up to about 200i cm⁻¹. "}, "known_errors": ["Where 17 saddles from the same search were set against experiments, mostly for small molecules on silicon and metals, r²SCAN+rVV10's energy from the gas was off by 0.38 eV on average (70% of their mean size), and too low in 16. Against seven measured activation energies of eliminations from silanes, halodisilanes and germanes in the gas, r²SCAN+rVV10 with zero-point terms was off by 0.18 eV on average (8%), and missed our mark on the changes between like reactions (0.28 eV off, or about 100% of their mean size). On those molecules ωB97M-V (7%) and CCSD(T) (5%) met our marks. The highest step of one atom's removal didn't predict the measured activation energies of eight whole etches of Si and SiO₂, and missed our mark. Three of those, all by halogens or their atoms, had a stage for which no path to a stable product was found, and the other five were off by 0.8 eV on average (about 80%). These checks, and any counts of repeated searches, are from calculations in our DFT code, another code. The quickest 26 of 28 steps that were searched afresh in both codes had the same sort of outcome, though in one a search found only a part of the path. Their r²SCAN+rVV10 barriers and other energies differed by a mean 0.018 eV (under 2%), and by at most 0.05 eV but for two reaction energies (0.13 and 0.28 eV), whose searches probably found different products. The other 2 weren't compared.", "In a random 44 steps with a whole barrier, a harder search from another seed moved that by a mean 0.04 eV (3%), and lowered no highest saddle by over 0.05 eV, but in two it found only a barrier 0.3 or 0.5 eV (5 or 48%) higher. Of eight with a partial or stray path, it lowered one by 1.05 eV (75% of those barriers' mean). Of 11 with no barrier, it gave a saddle in one. ", "Energies are electronic ones, extrapolated to no smearing, with no zero-point, thermal or entropy terms and no spin–orbit coupling. They hold for this slab and coverage, and the slab's size wasn't varied for this case.", "A lower adsorbed form may still lie nearby. ", "A surface that earlier steps prepared may not be in its lowest form. "], "doubts": ["This is one patch of 1.5 nm² of one glass, whose sites differ from each other and from other patches'. It has strained small rings, and hollows about 5 Å deep. Its two silanols are a vicinal pair, with no hydrogen bond. One top Si is strongly flattened, and may be unusually reactive.", "Some of these results are doubtful; see the notes after them."], "reacting_bonds": {"mechanism_searched": "The reacting Si atom gains OH, and the O atom from which it parts gains H.", "site_and_mechanism": "directly", "bonds_to_form": ["Si79–O99", "O70–H100"], "bonds_to_break": ["O99–H100", "Si79–O70"]}, "outcome": "One saddle was found on the path.", "values": [{"quantity": "barrier", "definition": "The energy of the saddle less that of the adsorbed complex. The path itself starts 0.42 eV above the latter, and no barrier between those two was calculated.", "eV": {"r²SCAN+rVV10": 1.04, "CCSD(T) on a cluster": 1.27, "HSE06-D3(BJ)": 1.09, "rev-vdW-DF2": 0.97, "RPBE": 1.23, "ωB97M-V on a cluster": 1.15, "r²SCAN+rVV10 on a finer k-mesh": 1.04}, "agreement": "The slab's 3 methods with dispersion span 0.12 eV, or 12% of r²SCAN+rVV10's value.", "zero_point_term_to_add_eV": {"r²SCAN+rVV10": -0.1}}, {"quantity": "saddle's energy from the gas", "definition": "The energy of the saddle less that of the reactants apart. It's negative where the saddle lies below the gas's level.", "eV": {"r²SCAN+rVV10": 0.41, "CCSD(T) on a cluster": 0.73, "HSE06-D3(BJ)": 0.55, "rev-vdW-DF2": 0.42, "RPBE": 1.1, "ωB97M-V on a cluster": 0.59, "r²SCAN+rVV10 on a finer k-mesh": 0.41}, "agreement": "The slab's 3 methods with dispersion agree on the sign, and span 0.14 eV, or 34% of r²SCAN+rVV10's value. RPBE, without dispersion, has the same sign as r²SCAN+rVV10.", "zero_point_term_to_add_eV": {"r²SCAN+rVV10": 0.0}}, {"quantity": "reverse barrier", "definition": "The energy of the saddle less that of the path's end.", "eV": {"r²SCAN+rVV10": 0.89, "CCSD(T) on a cluster": 1.05, "HSE06-D3(BJ)": 0.92, "rev-vdW-DF2": 0.78, "RPBE": 0.89, "ωB97M-V on a cluster": 0.96, "r²SCAN+rVV10 on a finer k-mesh": 0.88}, "agreement": "The slab's 3 methods with dispersion span 0.14 eV, or 16% of r²SCAN+rVV10's value.", "zero_point_term_to_add_eV": {"r²SCAN+rVV10": -0.09}}, {"quantity": "adsorption energy", "definition": "The energy of the adsorbed complex less that of the reactants apart. It's negative where the gas binds, before it reacts. Only places near the reacting sites were searched.", "eV": {"r²SCAN+rVV10": -0.63, "CCSD(T) on a cluster": -0.54, "HSE06-D3(BJ)": -0.54, "rev-vdW-DF2": -0.55, "RPBE": -0.13, "ωB97M-V on a cluster": -0.56, "r²SCAN+rVV10 on a finer k-mesh": -0.63}, "agreement": "The slab's 3 methods with dispersion agree on the sign, and span 0.09 eV, or 14% of r²SCAN+rVV10's value. RPBE, without dispersion, has the same sign as r²SCAN+rVV10.", "zero_point_term_to_add_eV": {"r²SCAN+rVV10": 0.1}}, {"quantity": "reaction energy", "definition": "The energy of the products apart less that of the reactants apart. It's negative where the step releases energy. The surface after was relaxed from this path's end, and may not be in its lowest form.", "eV": {"CCSD(T) on a cluster": 0.49, "HSE06-D3(BJ)": 0.45, "rev-vdW-DF2": 0.39, "RPBE": 0.06, "ωB97M-V on a cluster": 0.46}, "zero_point_term_to_add_eV": {"r²SCAN+rVV10": 0.04}}, {"quantity": "reaction energy before anything leaves", "definition": "The energy of the path's end less that of the reactants apart.", "eV": {"r²SCAN+rVV10": -0.47, "CCSD(T) on a cluster": -0.32, "HSE06-D3(BJ)": -0.36, "rev-vdW-DF2": -0.36, "RPBE": 0.2, "ωB97M-V on a cluster": -0.37, "r²SCAN+rVV10 on a finer k-mesh": -0.47}, "agreement": "The slab's 3 methods with dispersion agree on the sign, and span 0.11 eV, or 23% of r²SCAN+rVV10's value. RPBE, without dispersion, has the opposite sign to r²SCAN+rVV10.", "zero_point_term_to_add_eV": {"r²SCAN+rVV10": 0.09}}, {"quantity": "desorption energy of what leaves", "definition": "The energy of the products apart less that of the path's end. It includes the surface's relaxation afterwards, and no barrier to it was searched for.", "eV": {"r²SCAN+rVV10": 0.9, "CCSD(T) on a cluster": 0.8, "HSE06-D3(BJ)": 0.82, "rev-vdW-DF2": 0.74, "RPBE": -0.14, "ωB97M-V on a cluster": 0.82, "r²SCAN+rVV10 on a finer k-mesh": 0.9}, "agreement": "The slab's 3 methods with dispersion agree on the sign, and span 0.16 eV, or 18% of r²SCAN+rVV10's value. RPBE, without dispersion, has the opposite sign to r²SCAN+rVV10.", "zero_point_term_to_add_eV": {"r²SCAN+rVV10": -0.06}}], "rate_constants": {"about": "log₁₀ of rates in s⁻¹ over one saddle at one site, by harmonic transition-state theory. Each takes its method's energies, and r²SCAN+rVV10's quantum vibrations of the atoms that the zero-point terms cover, with those under 50 cm⁻¹ raised to that. The spread is that of the methods with dispersion. It isn't the whole error, since tunnelling, other paths, anharmonic motion and the other atoms' entropy are left out. None is given where a barrier is too low for the theory, or from a molecule that the method binds by under 3kT. They haven't been checked against measurements, and aren't rates of growth or etching.", "tables": [{"of": "From the gas over the saddle. It's for a free site and an ideal gas at 1 Torr, and holds while adsorbed molecules mostly desorb again. None is given where they would mostly fill the site.", "rates": [{"celsius": 25, "log10_per_second": {"r²SCAN+rVV10": -5.0, "CCSD(T) on a cluster": -10.4, "HSE06-D3(BJ)": -7.3, "rev-vdW-DF2": -5.2, "RPBE": -16.6, "ωB97M-V on a cluster": -8.0}, "spread_in_decades": 5.4}, {"celsius": 250, "log10_per_second": {"r²SCAN+rVV10": -2.3, "CCSD(T) on a cluster": -5.4, "HSE06-D3(BJ)": -3.6, "rev-vdW-DF2": -2.4, "RPBE": -8.9, "ωB97M-V on a cluster": -4.0}, "spread_in_decades": 3.1}, {"celsius": 600, "log10_per_second": {"r²SCAN+rVV10": -0.8, "CCSD(T) on a cluster": -2.6, "HSE06-D3(BJ)": -1.6, "rev-vdW-DF2": -0.8, "RPBE": -4.7, "ωB97M-V on a cluster": -1.8}, "spread_in_decades": 1.8}]}, {"of": "From the adsorbed complex over the saddle. The molecule can desorb instead, so this doesn't rank gases by how readily they react.", "rates": [{"celsius": 25, "log10_per_second": {"r²SCAN+rVV10": -3.9, "CCSD(T) on a cluster": -7.8, "HSE06-D3(BJ)": -4.8, "rev-vdW-DF2": -2.8, "RPBE": null, "ωB97M-V on a cluster": -5.8}, "spread_in_decades": 5.0}, {"celsius": 250, "log10_per_second": {"r²SCAN+rVV10": 2.7, "CCSD(T) on a cluster": 0.5, "HSE06-D3(BJ)": 2.2, "rev-vdW-DF2": 3.4, "RPBE": null, "ωB97M-V on a cluster": 1.7}, "spread_in_decades": 2.9}, {"celsius": 600, "log10_per_second": {"r²SCAN+rVV10": 6.2, "CCSD(T) on a cluster": 4.9, "HSE06-D3(BJ)": 5.9, "rev-vdW-DF2": 6.6, "RPBE": null, "ωB97M-V on a cluster": 5.6}, "spread_in_decades": 1.7}]}, {"of": "Backwards from the path's end over the saddle. The molecule can desorb instead, so this doesn't rank gases by how readily they react.", "rates": [{"celsius": 25, "log10_per_second": {"r²SCAN+rVV10": -1.3, "CCSD(T) on a cluster": -4.1, "HSE06-D3(BJ)": -1.8, "rev-vdW-DF2": 0.5, "RPBE": null, "ωB97M-V on a cluster": -2.5}, "spread_in_decades": 4.6}, {"celsius": 250, "log10_per_second": {"r²SCAN+rVV10": 4.5, "CCSD(T) on a cluster": 2.9, "HSE06-D3(BJ)": 4.2, "rev-vdW-DF2": 5.5, "RPBE": null, "ωB97M-V on a cluster": 3.8}, "spread_in_decades": 2.6}, {"celsius": 600, "log10_per_second": {"r²SCAN+rVV10": 7.5, "CCSD(T) on a cluster": 6.6, "HSE06-D3(BJ)": 7.4, "rev-vdW-DF2": 8.1, "RPBE": null, "ωB97M-V on a cluster": 7.1}, "spread_in_decades": 1.5}]}]}, "notes": ["A separate search over sites and conformers found no product of this equation alone that lies more than 0.05 eV below this path's."], "states": {"about": "All of these are r²SCAN+rVV10's, unless a key names another method. An atom's number is its place in the cell, and a bonded neighbour is any atom within about 1.3 times the sum of the covalent radii, which at a saddle can be a mere contact. Energies count from the surface before the step, with any arriving gas far away. An imaginary wavenumber is from DFT's curvature along a direction that the optimiser's model gave, so its size is roughly a lower limit. Stiff vibrations are the harmonic ones above 1300 cm⁻¹, of the atoms around the reacting bonds alone. A slab's gap and edges are those of the whole thin slab at its k-points, surface states and underside included, so they aren't the material's own. Where a molecule has no bound empty level, its LUMO is a state of its box. The dipole is the whole cell's, and is positive where its positive end is on top. Bader's charges are from VASP's smooth valence density, in basins that critic2 found, and in tests lay up to 0.23 e from those of our DFT code (about 6% of Si's, and 10% of H's). ", "in_order": [{"state": "the surface before the step", "is": "a minimum", "lengths_Å": {"Si79–O70": 1.59}, "bonded_neighbours_Å": {"O70": "Si79 1.59, Si72 1.63", "Si79": "F97 1.56, F94 1.57, F95 1.58, O70 1.59"}, "bader_charges_e": {"O70": -1.61, "Si79": 3.28}, "gap_eV": {"r²SCAN+rVV10": 5.65, "HSE06-D3(BJ)": 6.79}, "band_edges_from_the_vacuum_eV": {"r²SCAN+rVV10": {"highest_filled": -7.97, "lowest_empty": -2.32}, "HSE06-D3(BJ)": {"highest_filled": -8.91, "lowest_empty": -2.13}}, "dipole_e_Å": -0.83, "angles_deg": {"Si79–O70–Si72": 144}}, {"state": "the arriving gas", "is": "a molecule of H₂O", "lengths_Å": {"O99–H100": 0.96}, "stiff_vibrations_per_cm": [1629, 3778, 3882], "bonded_neighbours_Å": {"O99": "H100 0.96, H101 0.96", "H100": "O99 0.96"}, "bader_charges_e": {"O99": -1.25, "H100": 0.62}, "homo_lumo_gap_eV": {"r²SCAN+rVV10": 7.19, "HSE06-D3(BJ)": 7.95}}, {"state": "the adsorbed complex", "is": "a minimum off the path, the lowest that was found with the gas whole, which may lie at another site", "energy_eV": -0.63, "lengths_Å": {"O99–H100": 0.97, "O99–H96": 1.96, "H100–O68": 1.99}, "stiff_vibrations_per_cm": [1634, 3617, 3820], "bonded_neighbours_Å": {"O68": "H98 0.97, Si62 1.63", "H96": "O80 0.97", "O99": "H101 0.96, H100 0.97", "H100": "O99 0.97"}, "bader_charges_e": {"O68": -1.47, "H96": 0.68, "O99": -1.29, "H100": 0.67, "sum over the atoms from the gas": 0.01}, "gap_eV": {"r²SCAN+rVV10": 5.63, "HSE06-D3(BJ)": 6.78}, "dipole_e_Å": -0.93}, {"state": "the path's start", "is": "a minimum", "energy_eV": -0.2, "lengths_Å": {"Si79–O99": 1.81, "O70–H100": 2.27, "O99–H100": 0.97, "Si79–O70": 1.69}}, {"state": "the saddle", "is": "a saddle", "energy_eV": 0.41, "lengths_Å": {"Si79–O99": 1.71, "O70–H100": 1.27, "O99–H100": 1.17, "Si79–O70": 1.88}, "angles_deg": {"H100–O99–Si79": 85, "O70–Si79–O99": 74, "O99–H100–O70": 125, "Si79–O70–H100": 76}, "imaginary_wavenumber_per_cm": 1151, "stiff_vibrations_per_cm": [2036, 3306], "bonded_neighbours_Å": {"O70": "Si72 1.63, Si79 1.88", "Si79": "F95 1.58, F94 1.61, F97 1.63, O99 1.71, O70 1.88", "O99": "H101 0.99, H100 1.17, Si79 1.71", "H100": "O99 1.17"}, "bader_charges_e": {"O70": -1.54, "Si79": 3.29, "O99": -1.46, "H100": 0.67}, "gap_eV": {"r²SCAN+rVV10": 5.76, "HSE06-D3(BJ)": 6.9}, "dipole_e_Å": -1.03}, {"state": "the path's end", "is": "a minimum", "energy_eV": -0.47, "lengths_Å": {"Si79–O99": 1.6, "O70–H100": 0.97, "O99–H100": 1.96, "Si79–O70": 3.15}, "stiff_vibrations_per_cm": [3264, 3712], "bonded_neighbours_Å": {"O70": "H100 0.97, Si72 1.61", "Si79": "F95 1.56, F97 1.58, F94 1.58, O99 1.60", "O99": "H101 0.99, Si79 1.60", "H100": "O70 0.97"}, "bader_charges_e": {"O70": -1.5, "Si79": 3.27, "O99": -1.51, "H100": 0.7}, "gap_eV": {"r²SCAN+rVV10": 5.77, "HSE06-D3(BJ)": 6.92}, "dipole_e_Å": -0.9}, {"state": "the surface after the step", "is": "a minimum", "lengths_Å": {"O70–H100": 0.96}, "stiff_vibrations_per_cm": [3860], "bonded_neighbours_Å": {"O70": "H100 0.96, Si72 1.62", "H100": "O70 0.96"}, "bader_charges_e": {"O70": -1.46, "H100": 0.68}, "gap_eV": {"r²SCAN+rVV10": 5.63, "HSE06-D3(BJ)": 6.75}, "band_edges_from_the_vacuum_eV": {"r²SCAN+rVV10": {"highest_filled": -7.81, "lowest_empty": -2.18}, "HSE06-D3(BJ)": {"highest_filled": -8.75, "lowest_empty": -1.99}}, "dipole_e_Å": -0.72}, {"state": "the leaving gas", "is": "a molecule of SiHOF₃", "lengths_Å": {"Si79–O99": 1.6}, "stiff_vibrations_per_cm": [3883], "bonded_neighbours_Å": {"Si79": "F97 1.56, F94 1.57, F95 1.57, O99 1.60", "O99": "H101 0.96, Si79 1.60"}, "bader_charges_e": {"Si79": 3.28, "O99": -1.46}, "homo_lumo_gap_eV": {"r²SCAN+rVV10": 8.54, "HSE06-D3(BJ)": 9.34}}]}, "structures": {"about": "Positions in Å of the reacting groups and the atoms that hold them, with the vacuum along +z. The minima and saddles are r²SCAN+rVV10's. The slab is periodic in its plane, so two bonded atoms may be printed a cell apart.", "the path's start": "O70 7.38 6.74 15.46; Si72 6.89 5.56 14.50; Si79 8.68 7.76 15.81; F94 9.76 6.91 14.94; F95 8.61 7.51 17.38; F97 9.75 9.01 15.99; O99 7.71 9.01 14.94; H100 6.97 8.70 14.39; H101 7.90 9.99 14.78", "the saddle": "O70 7.24 6.82 15.42; Si72 6.84 5.56 14.45; Si79 8.75 7.81 15.92; F94 9.66 7.06 14.83; F95 8.73 7.18 17.36; F97 9.86 8.97 16.23; O99 7.59 8.96 15.39; H100 6.94 8.02 15.13; H101 7.72 9.87 15.02", "the path's end": "O70 6.84 6.63 15.56; Si72 6.66 5.51 14.42; Si79 9.26 8.60 15.94; F94 9.93 7.76 14.77; F95 9.11 7.67 17.18; F97 10.26 9.76 16.35; O99 7.86 9.19 15.46; H100 6.77 7.57 15.34; H101 7.82 10.08 15.03"}, "notes_on_the_results": {"doubts": ["The path's start lies 0.42 eV above the adsorbed complex. No path up to it was converged, so a higher saddle may lie there."]}, "run_times": ["search for the lowest product with the learned potential PET-MAD and D3(BJ), 3 runs (96 to 101 atoms): 320 to 460 s each on 16 vCPUs (AMD EPYC, Intel Xeon).", "relaxations with the learned potential PET-MAD and D3(BJ) (98 atoms): 526 s on 8 vCPUs (AMD EPYC).", "search for the step's paths with the learned potential PET-MAD and D3(BJ) (101 atoms): 3,253 s on 16 vCPUs (Intel Xeon).", "starts for a second search with the learned potential PET-MAD and D3(BJ) (101 atoms): 540 s on 8 vCPUs (AMD EPYC).", "searches for saddles and their ends with a learned potential, and not DFT (101 atoms): 54 s on one shared H100.", "single points on a second search's paths with the learned potential PET-MAD and D3(BJ) (101 atoms): 80 s on 4 vCPUs (Intel Xeon).", "first guesses at the step's saddles with the learned potential PET-MAD and D3(BJ) (101 atoms): 327 s on 16 vCPUs (Intel Xeon).", "relaxations with a learned potential, and not DFT (95 atoms): 22 s on one shared H100.", "checks of the proposed structures with the learned potential PET-MAD and D3(BJ) (101 atoms): 61 s on 8 vCPUs (AMD EPYC).", "search for adsorbed complexes with the learned potential PET-MAD and D3(BJ), 2 runs (101 atoms): 981 to 1,074 s each on 16 vCPUs (AMD EPYC).", "single points of a molecule or a capped cluster in HSE06-D3(BJ), ωB97M-V, r²SCAN+rVV10, in a triple-zeta basis, in PySCF, 7 runs (3 to 12 atoms): 12 to 79 s each on 8 vCPUs (AMD EPYC, Intel Xeon).", "CCSD(T) of a molecule or a capped cluster in a triple-zeta basis, with MP2 in a quadruple-zeta one, in PySCF, 4 runs (3 to 9 atoms): 6 to 68 s each on 8 vCPUs (AMD EPYC, Intel Xeon).", "CCSD(T) of a molecule or a capped cluster in a triple-zeta basis, with MP2 in a quadruple-zeta one, in PySCF, 3 runs (12 atoms): 113 to 240 s each on 16 vCPUs (AMD EPYC, Intel Xeon)."]}